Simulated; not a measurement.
{"formula": "Ta2Ni3Ru3", "space_group": "Pmmm", "property": "magnetic moments under pressure", "method": {"name": "r²SCAN, from cells of slightly less and more volume with the shape and atoms relaxed, at 0 K", "program": "dft", "known_error": "In our tests of r²SCAN on three strongly magnetic metals, the net moment's fall with pressure was within 12% of the measured one in two of them, but three times too small in YFe₂, and in 29 crystals whose d ln m/d ln V was 1 or more, another meta-GGA found no magnetic order in half, and typically differed by a factor of two in the rest."}, "notes": ["The values leave out spin–orbit coupling."], "caution": "The crystal's structure or ground state is in some doubt; see the notes after the results.", "values": {"log_moment_slope_with_log_volume": 9.64, "hydrostatic_bulk_modulus_GPa": 267}, "structure": {"cell": {"a": 3.775, "b": 3.825, "c": 7.367}, "sites": [["Ta", "2q", 0, 0, 0.2469], ["Ni", "1e", 0, 0.5, 0], ["Ni", "2t", 0.5, 0.5, 0.2448], ["Ru", "1b", 0.5, 0, 0], ["Ru", "1d", 0.5, 0, 0.5], ["Ru", "1g", 0, 0.5, 0.5]], "relaxed_in": "r²SCAN", "starting_structure": "a calculated one from the Alexandria database"}, "ground_state": {"method": "r²SCAN", "program": "dft", "energy_above_hull_meV_per_atom": 10, "magnetic_order": "ferromagnetic", "kind_of_order_is_decided_in_this_method": false}, "notes_on_the_results": {"notes": ["With 2% less and more volume (steps of 0.02 in ln V), and the shape and atoms relaxed, in the same magnetic order, the pressure changes by +5.59 and −5.10 GPa, which is a bulk modulus of 267 GPa. Each 1% of volume changes a by 0.33%, b by 0.38% and c by 0.29%.", "The integral of the spin density's size, which is 0.08 μB per atom, changes by −19.40% when squeezed and by +19.15% when stretched, so d ln m/d ln V is 9.64. The net moment changes by −0.077 and +0.074 μB per formula unit.", "The remaining notes are on the crystal's structure and ground state.", "The magnetic order is undecided, since the lowest states are too close to rank with confidence. DFT often gives a metal weak moments that the real one lacks, so this one's may not be real."]}, "run_times": {"this_property": ["r²SCAN relaxation in a fixed cell, 6 runs (8 atoms, 810 k-points, spin-polarised): from 13 s (2 steps) to 31 s (3 steps) on 16 vCPUs, summing to 2.4 min."]}}